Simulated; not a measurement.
{"formula": "CoFeAlO4", "space_group": "P4_122", "property": "infrared spectrum", "method": {"name": "r²SCAN+U (U = 2.3 eV on Co and 2.5 eV on Fe), from the harmonic vibrations at Γ and the Born charges, with those charges from Berry phases, and with the electronic permittivity in HSE06", "program": "dft", "known_error": "In our tests of r²SCAN on 200 measured infrared and Raman lines of 41 crystals, half of the frequencies were within 1.6% and nine in ten within 7%, soft ones worst, but no intensity was compared with a measurement; none of those tests was on a magnet."}, "notes": ["In our tests HSE06's electronic permittivity was 5% below the measured one in MnO, and 7 to 25% below PBEsol+U's in four oxides.", "By symmetry, the optical modes are 9A1 + 10B1 + 11B2, seen in Raman spectra alone; 11A2, seen in infrared spectra alone; and 20E, seen in both Raman and infrared spectra.", "Only a few kinds of bond are examined in naming a mode's motion, so it may also stretch others.", "The lines are at their harmonic, transverse frequencies. Stability away from Γ wasn't calculated. Intensities are areas, averaged over directions and for a mole of the formula as it's written. A relative one has the largest as 100, and is null where symmetry forbids the line. Brackets give the direction of the field that is absorbed. Only the main shares of the kinetic energy are given.", "The remaining notes are on the crystal's structure and ground state.", "In our tests on oxides, the gap in r²SCAN with a U missed measured ones by 0.5 eV on average, and was about as often too wide as too narrow.", "r²SCAN+U can choose the wrong magnetic order, or give one to a crystal that really has none."], "structure": {"cell": {"a": 5.865, "c": 8.25}, "sites": [["Co", "4c", 0.2509, 0.2509, 0.375], ["Fe", "4a", 0, 0.2573, 0], ["Al", "4b", 0.5, 0.2576, 0], ["O", "8d", 0.032, 0.2622, 0.7546], ["O", "8d", 0.2622, 0.4801, 0.9812]], "relaxed_in": "r²SCAN+U (U = 2.3 eV on Co and 2.5 eV on Fe)", "starting_structure": "a calculated one from the Open Quantum Materials Database"}, "values": {"infrared_active_lines": 31, "strongest_line_cm-1": 375, "its_intensity_km_per_mol": 942, "total_intensity_km_per_mol": 5422, "highest_polar_longitudinal_frequency_cm-1": 737, "lines": [{"frequency_cm-1": 136, "symmetry": "B1", "relative_intensity": null, "raman_active": true, "kinetic_energy": "Fe 52%, Co 38%"}, {"frequency_cm-1": 138, "symmetry": "B2", "relative_intensity": null, "raman_active": true, "kinetic_energy": "Fe 54%, O 19%, Co 16%"}, {"frequency_cm-1": 144, "symmetry": "A2 (∥ c)", "relative_intensity": 0, "raman_active": false, "kinetic_energy": "Fe 39%, Co 23%, O 22%"}, {"frequency_cm-1": 145, "symmetry": "A1", "relative_intensity": null, "raman_active": true, "kinetic_energy": "Co 56%, Fe 25%"}, {"frequency_cm-1": 157, "symmetry": "E (⊥ c)", "relative_intensity": 0, "raman_active": true, "kinetic_energy": "Fe 81%"}, {"frequency_cm-1": 182, "symmetry": "B1", "relative_intensity": null, "raman_active": true, "kinetic_energy": "Co 30%, Fe 28%, Al 27%"}, {"frequency_cm-1": 190, "symmetry": "A2 (∥ c)", "relative_intensity": 0, "raman_active": false, "kinetic_energy": "Co 58%, Fe 32%"}, {"frequency_cm-1": 193, "symmetry": "B2", "relative_intensity": null, "raman_active": true, "kinetic_energy": "Co 75%"}, {"frequency_cm-1": 195, "symmetry": "E (⊥ c)", "relative_intensity": 0, "raman_active": true, "kinetic_energy": "Co 80%"}, {"frequency_cm-1": 195, "symmetry": "B1", "relative_intensity": null, "raman_active": true, "kinetic_energy": "Co 92%"}, {"frequency_cm-1": 199, "symmetry": "E (⊥ c)", "relative_intensity": 0, "raman_active": true, "kinetic_energy": "Co 84%"}, {"frequency_cm-1": 202, "symmetry": "A2 (∥ c)", "relative_intensity": 1, "raman_active": false, "kinetic_energy": "Co 62%, Fe 17%"}, {"frequency_cm-1": 210, "symmetry": "E (⊥ c)", "relative_intensity": 2, "raman_active": true, "kinetic_energy": "Co 67%, Fe 16%"}, {"frequency_cm-1": 239, "symmetry": "E (⊥ c)", "relative_intensity": 6, "raman_active": true, "kinetic_energy": "Fe 57%, Al 24%"}, {"frequency_cm-1": 259, "symmetry": "B2", "relative_intensity": null, "raman_active": true, "kinetic_energy": "Fe 68%, O 18%"}, {"frequency_cm-1": 262, "symmetry": "A1", "relative_intensity": null, "raman_active": true, "kinetic_energy": "Fe 68%, Co 23%"}, {"frequency_cm-1": 293, "symmetry": "E (⊥ c)", "relative_intensity": 3, "raman_active": true, "kinetic_energy": "Al 43%, O 38%, Fe 16%"}, {"frequency_cm-1": 302, "symmetry": "A2 (∥ c)", "relative_intensity": 27, "raman_active": false, "kinetic_energy": "Fe 39%, O 32%, Al 23%"}, {"frequency_cm-1": 332, "symmetry": "B1", "relative_intensity": null, "raman_active": true, "kinetic_energy": "O 33%, Al 33%, Co 28%"}, {"frequency_cm-1": 332, "symmetry": "B2", "relative_intensity": null, "raman_active": true, "kinetic_energy": "O 46%, Al 31%, Fe 22%"}, {"frequency_cm-1": 334, "symmetry": "A2 (∥ c)", "relative_intensity": 8, "raman_active": false, "kinetic_energy": "O 96%"}, {"frequency_cm-1": 341, "symmetry": "E (⊥ c)", "relative_intensity": 20, "raman_active": true, "kinetic_energy": "O 92%"}, {"frequency_cm-1": 347, "symmetry": "A1", "relative_intensity": null, "raman_active": true, "kinetic_energy": "Al 42%, O 41%, Co 17%"}, {"frequency_cm-1": 357, "symmetry": "E (⊥ c)", "relative_intensity": 32, "raman_active": true, "kinetic_energy": "O 92%"}, {"frequency_cm-1": 375, "symmetry": "E (⊥ c)", "relative_intensity": 100, "raman_active": true, "kinetic_energy": "O 46%, Fe 38%"}, {"frequency_cm-1": 376, "symmetry": "B2", "relative_intensity": null, "raman_active": true, "kinetic_energy": "O 94%"}, {"frequency_cm-1": 376, "symmetry": "A2 (∥ c)", "relative_intensity": 38, "raman_active": false, "kinetic_energy": "O 64%, Fe 21%"}, {"frequency_cm-1": 378, "symmetry": "A1", "relative_intensity": null, "raman_active": true, "kinetic_energy": "O 99%"}, {"frequency_cm-1": 394, "symmetry": "A2 (∥ c)", "relative_intensity": 7, "raman_active": false, "kinetic_energy": "O 86%", "motion": "stretches Al–O"}, {"frequency_cm-1": 400, "symmetry": "B1", "relative_intensity": null, "raman_active": true, "kinetic_energy": "O 89%"}, {"frequency_cm-1": 404, "symmetry": "E (⊥ c)", "relative_intensity": 12, "raman_active": true, "kinetic_energy": "O 83%"}, {"frequency_cm-1": 407, "symmetry": "B2", "relative_intensity": null, "raman_active": true, "kinetic_energy": "O 55%, Al 31%", "motion": "stretches Al–O"}, {"frequency_cm-1": 419, "symmetry": "A1", "relative_intensity": null, "raman_active": true, "kinetic_energy": "O 78%, Al 21%", "motion": "stretches Al–O"}, {"frequency_cm-1": 428, "symmetry": "B2", "relative_intensity": null, "raman_active": true, "kinetic_energy": "O 68%, Al 21%"}, {"frequency_cm-1": 436, "symmetry": "B1", "relative_intensity": null, "raman_active": true, "kinetic_energy": "O 83%, Al 17%", "motion": "stretches Al–O"}, {"frequency_cm-1": 451, "symmetry": "E (⊥ c)", "relative_intensity": 8, "raman_active": true, "kinetic_energy": "O 50%, Al 41%"}, {"frequency_cm-1": 457, "symmetry": "E (⊥ c)", "relative_intensity": 67, "raman_active": true, "kinetic_energy": "Al 57%, O 39%", "motion": "stretches Al–O"}, {"frequency_cm-1": 464, "symmetry": "A2 (∥ c)", "relative_intensity": 11, "raman_active": false, "kinetic_energy": "Al 47%, O 37%"}, {"frequency_cm-1": 474, "symmetry": "A2 (∥ c)", "relative_intensity": 57, "raman_active": false, "kinetic_energy": "O 52%, Al 45%", "motion": "stretches Al–O"}, {"frequency_cm-1": 480, "symmetry": "E (⊥ c)", "relative_intensity": 22, "raman_active": true, "kinetic_energy": "O 84%", "motion": "stretches Co–O and Al–O"}, {"frequency_cm-1": 481, "symmetry": "B1", "relative_intensity": null, "raman_active": true, "kinetic_energy": "O 93%", "motion": "stretches Co–O"}, {"frequency_cm-1": 499, "symmetry": "E (⊥ c)", "relative_intensity": 19, "raman_active": true, "kinetic_energy": "O 89%", "motion": "stretches Al–O"}, {"frequency_cm-1": 510, "symmetry": "E (⊥ c)", "relative_intensity": 12, "raman_active": true, "kinetic_energy": "O 91%"}, {"frequency_cm-1": 537, "symmetry": "B2", "relative_intensity": null, "raman_active": true, "kinetic_energy": "O 97%"}, {"frequency_cm-1": 540, "symmetry": "A1", "relative_intensity": null, "raman_active": true, "kinetic_energy": "O 95%", "motion": "stretches Al–O"}, {"frequency_cm-1": 554, "symmetry": "B1", "relative_intensity": null, "raman_active": true, "kinetic_energy": "O 80%, Al 15%", "motion": "stretches Co–O and Al–O"}, {"frequency_cm-1": 558, "symmetry": "E (⊥ c)", "relative_intensity": 66, "raman_active": true, "kinetic_energy": "O 79%", "motion": "stretches Co–O and Al–O"}, {"frequency_cm-1": 558, "symmetry": "A1", "relative_intensity": null, "raman_active": true, "kinetic_energy": "O 79%, Al 17%", "motion": "stretches Co–O and Al–O"}, {"frequency_cm-1": 562, "symmetry": "A2 (∥ c)", "relative_intensity": 5, "raman_active": false, "kinetic_energy": "O 86%", "motion": "stretches Al–O and Co–O"}, {"frequency_cm-1": 569, "symmetry": "B2", "relative_intensity": null, "raman_active": true, "kinetic_energy": "O 46%, Al 39%"}, {"frequency_cm-1": 573, "symmetry": "B2", "relative_intensity": null, "raman_active": true, "kinetic_energy": "O 51%, Al 45%", "motion": "stretches Al–O"}, {"frequency_cm-1": 577, "symmetry": "A2 (∥ c)", "relative_intensity": 35, "raman_active": false, "kinetic_energy": "O 72%, Al 22%", "motion": "stretches Al–O and Co–O"}, {"frequency_cm-1": 583, "symmetry": "B1", "relative_intensity": null, "raman_active": true, "kinetic_energy": "O 92%"}, {"frequency_cm-1": 597, "symmetry": "A1", "relative_intensity": null, "raman_active": true, "kinetic_energy": "O 93%"}, {"frequency_cm-1": 605, "symmetry": "E (⊥ c)", "relative_intensity": 9, "raman_active": true, "kinetic_energy": "O 67%, Al 31%", "motion": "stretches Al–O"}, {"frequency_cm-1": 612, "symmetry": "B1", "relative_intensity": null, "raman_active": true, "kinetic_energy": "O 98%"}, {"frequency_cm-1": 614, "symmetry": "E (⊥ c)", "relative_intensity": 0, "raman_active": true, "kinetic_energy": "O 93%"}, {"frequency_cm-1": 646, "symmetry": "E (⊥ c)", "relative_intensity": 6, "raman_active": true, "kinetic_energy": "O 86%", "motion": "stretches Co–O and Al–O"}, {"frequency_cm-1": 701, "symmetry": "B2", "relative_intensity": null, "raman_active": true, "kinetic_energy": "O 98%", "motion": "stretches Co–O and Al–O"}, {"frequency_cm-1": 703, "symmetry": "E (⊥ c)", "relative_intensity": 2, "raman_active": true, "kinetic_energy": "O 93%", "motion": "stretches Co–O"}, {"frequency_cm-1": 718, "symmetry": "A1", "relative_intensity": null, "raman_active": true, "kinetic_energy": "O 100%", "motion": "stretches Co–O"}]}, "ground_state": {"method": "r²SCAN+U", "program": "dft", "energy_above_hull_meV_per_atom": 11, "magnetic_order": "ferrimagnetic"}, "notes_on_the_results": {"notes": ["The Born charges, as means over directions and each element's atoms, are 2.26 for Co, 3.46 for Fe, 2.99 for Al and −2.18 for O. A line's dipole needn't follow from the mean Born charges, since their principal values run from 2.53 to 3.73 for Al."]}, "run_times": {"this_property": ["r²SCAN+U finite-difference Γ-point phonons with their ground state (28 atoms, 64 k-points, spin-polarised): 9.6 min on 16 vCPUs (AMD EPYC).", "r²SCAN+U single point with Berry-phase polarisation, 22 runs (28 atoms, 100 k-points, spin-polarised): 18 to 62 s each on 16 vCPUs (AMD EPYC), summing to 18 min.", "HSE06 single point (28 atoms, 3×3×3 k-mesh, spin-polarised): 4.2 min on 16 vCPUs (AMD EPYC).", "HSE06 DFPT permittivity and Born charges with their ground state (28 atoms, 3×3×3 k-mesh, further k-points of its own for the field's response, spin-polarised): 4.2 min on 32 vCPUs (AMD EPYC).", "Together these used 11 vCPU-hours."]}}